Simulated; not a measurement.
{"formula": "Ca2Pt2Sn", "space_group": "Immm", "property": "electric field gradients and quadrupole couplings", "method": {"name": "r²SCAN", "program": "dft", "known_error": "These runs use's own PAW data, which differ from the ground state's."}, "notes": ["The gradients are for atoms at rest. Vzz is the tensor's principal value of largest size. A coupling is the size of eQVzz/h, for the isotope's tabulated quadrupole moment Q (Stone, IAEA, INDC(NDS)-0833, 2021).", "Spin–orbit coupling is left out, which can move the gradients at and beside Pt and Sn. In our tests it moved some heavy elements' by next to nothing, and Bi's in Bi₂Se₃ by over half.", "We haven't compared a gradient at Pt with measurement, so the known error doesn't cover it."], "caution": "Some of these results are doubtful; see the notes after them.", "structure": {"cell": {"a": 4.445, "b": 5.743, "c": 8.848}, "sites": [["Ca", "4i", 0, 0, 0.301], ["Pt", "4g", 0, 0.2665, 0], ["Sn", "2b", 0, 0.5, 0.5]], "relaxed_in": "r²SCAN", "starting_structure": "a calculated one from the Alexandria database"}, "values": {"sites": {"Ca": {"Vzz_1e21_V_per_m2": -2.31, "asymmetry": 0.64, "isotope": "43Ca", "quadrupole_coupling_size_MHz": 2.28, "highest_NQR_line_MHz": 0.468}, "Pt": {"Vzz_1e21_V_per_m2": 30.2, "asymmetry": 0.88, "Vzz_axis": "along c"}, "Sn": {"Vzz_1e21_V_per_m2": -7.86, "asymmetry": 0.71}}}, "ground_state": {"method": "r²SCAN", "program": "dft", "energy_above_hull_meV_per_atom": 29, "magnetic_order": "none"}, "notes_on_the_results": {"notes": ["By Löwdin's projections in the DFT code, Pt's d orbitals hold 9.13 electrons, and dxy + dx²−y² − (dxz + dyz)/2 − dz² is −0.15, with z along the axis of Vzz. These counts move charge from anions to cations, so they compare only between sites with like neighbours, and to about 0.03 electron. A positive imbalance makes Vzz more positive, but uneven p orbitals, which aren't counted, often outweigh it.", "The gradient at Pt is what is left of large parts that cancel.", "At Ca and Sn, a coarser mesh of k-points may change the gradient by up to a quarter, or by 0.04 × 10²¹ V/m² where it is small.", "Where the asymmetry is near 1, Vzz's sign and axis say little.", "The remaining notes are on the crystal's structure and ground state.", "The crystal lies 29 meV per atom above another structure of this formula, one built by analogy with a form of Ca₂Pt₂Ge, in space group C2/c."]}, "run_times": {"this_property": ["r²SCAN single point with electric field gradients (5 atoms, 3,456 k-points): 62 s on 4 vCPUs (Intel Xeon).", "r²SCAN single point with electric field gradients on a coarser k-mesh as a check (5 atoms, 1,600 k-points): 59 s on 4 vCPUs (Intel Xeon).", "r²SCAN single point (5 atoms, 756 k-points): 32 s on 4 vCPUs (Intel Xeon).", "Together these used 10 vCPU-minutes."]}}